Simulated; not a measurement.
{"formula": "YNi2Zn", "space_group": "P6_3/mmc", "property": "electric field gradients and quadrupole couplings", "method": {"name": "r²SCAN", "program": "our DFT code", "known_error": "In our tests on 74 crystals, 83 quadrupole couplings of various elements lay typically 10% from the measured ones, and within 25% four times in five, though small ones can be far off."}, "notes": ["The gradients are for atoms at rest. Vzz is the tensor's principal value of largest size. A coupling is the size of eQVzz/h, for the isotope's tabulated quadrupole moment Q (Stone, IAEA, INDC(NDS)-0833, 2021).", "The gradient at Ni is less sure than the known error says. In our repeats of gradients over 0.3 × 10²¹ V/m² that passed our other checks, our DFT code's and VASP's sizes differed by over a quarter at 17 of 48 sites of Ni and 12 of 44 of Ir, against 4% of all others."], "caution": "Some of these results are doubtful; see the notes after them.", "structure": {"cell": {"a": 4.105, "c": 8.859}, "sites": [["Y", "2c", "1/3", "2/3", 0.25], ["Ni", "4f", "1/3", "2/3", 0.5583], ["Zn", "2a", 0, 0, 0]], "relaxed_in": "r²SCAN", "starting_structure": "a calculated one from the Alexandria database"}, "values": {"sites": {"Y": {"Vzz_1e21_V_per_m2": -6.56, "asymmetry": 0.0}, "Ni": {"Vzz_1e21_V_per_m2": 1.63, "asymmetry": 0.0, "isotope": "61Ni", "quadrupole_coupling_size_MHz": 6.39, "highest_NQR_line_MHz": 3.19}, "Zn": {"Vzz_1e21_V_per_m2": 7.77, "asymmetry": 0.0, "Vzz_axis": "along c", "isotope": "67Zn", "quadrupole_coupling_size_MHz": 22.9, "highest_NQR_line_MHz": 6.87}}}, "ground_state": {"method": "r²SCAN", "program": "our DFT code", "energy_above_hull_meV_per_atom": 36, "magnetic_order": "none"}, "notes_on_the_results": {"notes": ["At Y and Ni, a coarser mesh of k-points may change the gradient by up to a quarter, or by 0.04 × 10²¹ V/m² where it is small."]}, "run_times": {"this_property": ["Our DFT code, r²SCAN single point with electric field gradients (8 atoms, 4,000 k-points): 35 s on 16 vCPUs (Intel Xeon).", "Our DFT code, r²SCAN single point with electric field gradients (8 atoms, 1,792 k-points): 41 s on 4 vCPUs (Intel Xeon).", "Together these used 12 vCPU-minutes."]}}